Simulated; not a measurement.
{"kind": "a ferroelectric domain wall in a random alloy", "material": "Al₀.₉₁₇Lu₀.₀₈₃N", "phase": "wurtzite (P6₃mc), whose non-polar parent has flat hexagonal layers. That phase is assumed, and needn't be the stable one, nor switch in practice", "condition": "on its own relaxed lattice", "wall": "180° wall on (10-10), the zigzag inversion boundary IDB*", "method": "Plane-wave PAW DFT at 0 K, with no applied field and no zero-point energy, in the DFT code, whose builds are named with the runs below. The main method is r²SCAN+rVV10, on whose forces the structures were relaxed. The periodic cell has 216 sites and two walls, and is 25 Å long. It holds one random arrangement (number 1), with the guests spread evenly over the planes, and its lattice is the single domain's, relaxed in the host's shape. The wall's energy is the mean of four walls, from two cells in which the domains have changed places, so that the alloy's local preference for either domain cancels. One wall was then put at four places, 2.7 Å apart, which climbing elastic bands join, with the wall held flat, so that all the rows of atoms in one plane reverse together. A wall that moves row by row meets lower barriers. The learned potential PET-MAD proposed starts and steps. It relaxed 6 shaken copies of each single domain, 11 of each place of the wall and several starting paths for each band, and DFT tried the lowest. A copy of a single domain in which a row had reversed wasn't counted, though in a rich alloy one can be lower. The values in r²SCAN, PBEsol, LDA and HSE06 are single points on the main method's structures, stretched as each one's lattice of the pure host is, which tend to agree better than separate relaxations would. In a rich alloy the pure host's stretch leaves the other methods under stress. The DFT code's energies are on a shifted 2×2×1 k-mesh, at a cutoff of 540 eV (510 in HSE06). Its search for lower electronic states was on for each of those points, which were closed shells, without spin.", "numerical_checks": "One arrangement in a small cell is only a sample. Along one series of AlScN the wall's energy strayed from a smooth trend by up to about 20%. Barriers hold only for the cell that is named, since in AlN eight lone defects' effects on one changed by 100% of their mean size, on average, in a cell of twice the area.", "series": ["The 180° wall on (10-10), the zigzag inversion boundary IDB*, in AlN alloyed with Lu, in arrangement 1, changing the share of its Al that is replaced", "The 180° wall on (10-10), the zigzag inversion boundary IDB*, in AlN with about 8% of its Al replaced, in arrangement 1, changing the guests"], "lab_check": "No measured barrier or binding energy was found, nor any directly measured wall energy, so those are unchecked. The main method met five of six marks on walls' structure and gap, which were set beforehand. At GaN's (10-10) wall one domain's Ga layers lie 7.5 pm along c from the other's N layers, against a measured 8 ± 1 (7% less), and the wall expands by 4.7 pm, against 0 ± 4, which is the miss (1.7% of the planes' spacing; Labat et al., doi:10.1021/acsnano.5b03857). That plane is lower than (11-20), as is seen. The gap there is unchanged within 0.4%, where luminescence suggests a fall of 0.55% (arXiv:1607.04036). That met its mark only barely, so small changes of a gap shouldn't be trusted. In GaN with 31% Sc, the steps between facing columns are 2% larger for the metals, and 15% smaller for N, than those imaged in a film that its authors modelled at that share (arXiv:2312.08645).", "wall_energy_mJ_per_m2": {"r²SCAN+rVV10": 207, "r²SCAN": 197, "PBEsol": 202, "LDA": 214, "HSE06": 194}, "mean_barrier_of_the_three_steps_in_both_directions_mJ_per_m2": {"r²SCAN+rVV10": 526, "r²SCAN": 526, "PBEsol": 478, "LDA": 502, "HSE06": 524}, "agreement": "The methods agree on the sign of the wall's energy, and span 9% of the largest value. The methods agree on the sign of the mean barrier to one step of the wall, and span 9% of the largest value.", "frame": "The wall lies in the xy plane, with the domain A above it and B below, and a step moves it upwards, so that B grows. From the non-polar parent, A's cations are shifted against its anions towards +x, and B's towards −x, and at a 90° wall both towards +z as well. A row is a line of atoms along x.", "steps": [{"band": 1, "cations_in_the_rows_that_reverse": {"Al": 11, "Lu": 1}, "barrier_upwards_and_downwards_eV": {"r²SCAN+rVV10": [2.895, 3.366], "r²SCAN": [2.911, 3.374], "PBEsol": [2.652, 3.082], "LDA": [2.744, 3.182], "HSE06": [2.869, 3.378]}}, {"band": 2, "cations_in_the_rows_that_reverse": {"Al": 11, "Lu": 1}, "barrier_upwards_and_downwards_eV": {"r²SCAN+rVV10": [3.012, 3.089], "r²SCAN": [3.016, 3.093], "PBEsol": [2.755, 2.819], "LDA": [2.844, 2.911], "HSE06": [2.991, 3.069]}}, {"band": 3, "cations_in_the_rows_that_reverse": {"Al": 11, "Lu": 1}, "barrier_upwards_and_downwards_eV": {"r²SCAN+rVV10": [3.284, 3.049], "r²SCAN": [3.289, 3.054], "PBEsol": [3.001, 2.789], "LDA": [3.099, 2.883], "HSE06": [3.281, 3.029]}}], "in_r²SCAN+rVV10": {"lattice_Å": {"a": 3.154, "c": 5.019}, "shift_between_the_domains_as_a_share_of_the_pure_host's": 0.995, "wall's_area_in_the_cell_Å2": 95.0, "pure_host's_wall_energy_mJ_per_m2": 257, "bonds_and_charges": {"about": "An ion's neighbours are the counter-ions within 1.27 times the mean of its three shortest bonds.", "in_a_single_domain": {"Al": {"ions_by_number_of_neighbours": {"4": 99}, "shortest_mean_longest_bond_Å": [1.844, 1.899, 1.988], "least_and_most_Bader_charge": [2.49, 2.5]}, "N": {"least_and_most_Bader_charge": [-2.5, -2.18]}, "Lu": {"ions_by_number_of_neighbours": {"4": 9}, "shortest_mean_longest_bond_Å": [2.098, 2.132, 2.167], "least_and_most_Bader_charge": [1.92, 1.94]}}, "within_2.9_Å_of_the_walls": {"Al": {"ions_by_number_of_neighbours": {"4": 44}, "shortest_mean_longest_bond_Å": [1.835, 1.893, 2.03], "least_and_most_Bader_charge": [2.49, 2.5]}, "N": {"least_and_most_Bader_charge": [-2.51, -2.35]}, "Lu": {"ions_by_number_of_neighbours": {"4": 3, "5": 1}, "shortest_mean_longest_bond_Å": [2.096, 2.172, 2.687], "least_and_most_Bader_charge": [1.94, 1.95]}}}}, "gap_on_the_k-mesh,_which_misses_Γ,_in_a_single_domain_and_with_the_walls_eV": {"r²SCAN+rVV10": [5.06, 4.84], "HSE06": [5.86, 5.66]}, "structure_in_r²SCAN+rVV10": {"about": "The atoms within 2.9 Å of the plane where the domains were joined, in Å.", "cell": [[10.037, 0.0, 0.0], [0.0, 9.462, 0.0], [0.069, 1.575, 24.637]], "atoms": ["Al -0.332 6.220 -1.877", "N 2.719 6.297 -1.863", "Al -0.340 0.077 -1.871", "N 2.705 -0.020 -1.754", "Al -0.375 3.171 -1.824", "N 2.764 3.194 -1.814", "Al 4.643 6.285 -1.766", "N 7.853 6.086 -1.959", "Al 4.642 0.022 -1.730", "N 7.850 0.210 -1.947", "Al 4.655 3.163 -1.810", "N 7.767 3.164 -1.869", "Al 2.081 7.830 -0.983", "N 0.063 7.881 -0.980", "Al 2.136 1.638 -0.980", "N 0.223 1.606 -0.973", "Al 2.177 4.733 -0.926", "N 0.261 4.714 -0.935", "Lu 7.414 7.878 -0.926", "N 5.187 7.877 -0.876", "Al 7.180 1.636 -0.996", "N 5.244 1.609 -0.909", "Al 7.152 4.681 -0.993", "N 5.222 4.717 -0.913", "Al 0.246 7.831 0.953", "N 2.122 7.669 0.850", "Al 0.294 1.639 0.924", "N 2.189 1.779 0.865", "Al 0.343 4.725 0.965", "N 2.265 4.726 0.965", "Al 5.396 7.874 1.022", "N 7.316 7.878 1.221", "Al 5.417 1.609 0.962", "N 7.349 1.606 0.896", "Al 5.354 4.729 0.962", "N 7.282 4.719 0.892", "Lu 2.770 9.453 1.791", "N -0.188 9.479 1.849", "Al 2.866 3.197 1.827", "N -0.275 3.176 1.844", "Al 2.843 6.261 1.812", "N -0.279 6.269 1.870", "Al 7.894 9.543 1.865", "N 4.906 9.493 1.823", "Al 7.874 3.178 1.805", "N 4.777 3.157 1.843", "Al 7.864 6.211 1.860", "N 4.735 6.300 1.825"]}, "run_times": ["r²SCAN+rVV10 relaxation of the unit cell, with starts or steps proposed by the learned potential PET-MAD, and its Berry phases (4 atoms): 26 s on 8 vCPUs (AMD EPYC).", "r²SCAN+rVV10 relaxations and elastic bands of a clean wall in the DFT code, with starts or steps proposed by the learned potential PET-MAD (36 atoms): 259 s on 8 vCPUs (AMD EPYC).", "r²SCAN+rVV10 single points, with a search for lower electronic states (36 atoms): 39 s on 8 vCPUs (AMD EPYC).", "r²SCAN+rVV10 relaxations of the alloy's two single domains, in the DFT code, with starts or steps proposed by the learned potential PET-MAD (216 atoms): 218 s on 16 vCPUs (AMD EPYC).", "r²SCAN+rVV10 relaxations of the alloy with the wall at one place, in the DFT code, with starts or steps proposed by the learned potential PET-MAD, 5 runs (216 atoms): 182 to 218 s each on 16 vCPUs (AMD EPYC, Intel Xeon).", "r²SCAN+rVV10 elastic bands of one step of the wall, in the DFT code, with starts or steps proposed by the learned potential PET-MAD, 3 runs (216 atoms): 1,291 to 2,339 s each on 16 vCPUs (AMD EPYC).", "r²SCAN+rVV10 single points, with a search for lower electronic states (216 atoms): 562 s on 16 vCPUs (AMD EPYC).", "r²SCAN relaxation of the unit cell, with starts or steps proposed by the learned potential PET-MAD, and its Berry phases (4 atoms): 22 s on 8 vCPUs (AMD EPYC).", "r²SCAN single points, with a search for lower electronic states (216 atoms): 396 s on 16 vCPUs (AMD EPYC).", "PBEsol relaxation of the unit cell, with starts or steps proposed by the learned potential PET-MAD, and its Berry phases (4 atoms): 20 s on 8 vCPUs (AMD EPYC).", "PBEsol single points, with a search for lower electronic states (216 atoms): 239 s on 16 vCPUs (AMD EPYC).", "LDA relaxation of the unit cell, with starts or steps proposed by the learned potential PET-MAD, and its Berry phases (4 atoms): 17 s on 8 vCPUs (AMD EPYC).", "LDA single points, with a search for lower electronic states (216 atoms): 246 s on 16 vCPUs (AMD EPYC).", "HSE06 relaxation of the unit cell, with starts or steps proposed by the learned potential PET-MAD (4 atoms): 19 s on 8 vCPUs (AMD EPYC).", "HSE06 single points, with a search for lower electronic states (216 atoms): 157 s on one H200."]}